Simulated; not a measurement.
{"material": "amorphous Mg₁O₀.₇₃N₀.₁₈ on Si", "family": "amorphous insulators on silicon, germanium and other cubic channels", "design": {"channel": "Si", "host": "Mg", "guest": null, "share": 0.2, "nitrogen": 0.2}, "what": "one periodic stack of amorphous Mg₁O₀.₇₃N₀.₁₈ and Si(001), with two interfaces", "formula": "Mg80N18O69Si88", "method": "A stack is periodic, with two abrupt interfaces on Si(001), and has no native oxide, interlayer, hydrogen or fixed charge. The insulator has just enough extra anions to take the electrons of the faces' cut bonds. The insulator was melted and quenched between the faces by the learned potential PET-MAD, with every mass set to 25 u, under restraints that keep the channel whole, its back bonds free of anions, the anions apart and the film unpolarised. Then r²SCAN relaxed it for up to about eight steps at one k-point, with the channel's inner planes held, and lined up the two sides by the potentials at their atoms. The insulator's edges are medians over 6 cells of the glass alone, which PET-MAD quenched and r²SCAN relaxed. They are from PBE0 with 1/ε∞ of exact exchange, in one snapshot of PET-MAD's zero-point and 300 K vibrations. The channel's edges are HSE06's at r²SCAN's lattice, with the valence edge raised as spin–orbit coupling raises r²SCAN's. The code is our DFT code, but for the channel's lattice and spin–orbit shift and the glass's ε∞, which are VASP's.", "check_against_measurements": {"summary": "This method failed its check, against internal photoemission from one group on 12 channels and photoemission from seven groups on silicon. Between channels, a change in the insulator's conduction edge over the channel's valence edge was 0.68 eV off (root mean square), where 0.5 was allowed and predicting no change gives 0.70. A change of insulator was 0.69 eV off for electrons, against 0.64, and 0.87 for holes, against 0.92. Without silica, both were about twice as far off as predicting no change. Against internal photoemission, the conduction edges of insulators other than silica lay 0.5 eV too low on silicon, on average, and 0.5 eV too high on germanium. Barriers for holes were 0.7 eV too high on average, and Al₂O₃'s and HfO₂'s on silicon 0.9 to 2.3 eV too high. Nine of the alloy channels weren't compared, SiGe among them. The channel's gap, which the barrier for electrons subtracts, is unchecked, as are the density, the permittivity and the bonds.", "properties": {}}, "caveats": ["The potential feels no long-range field, and it sets where the ions near the interface end up, and so the interface's dipole. Melting eight pairs again in r²SCAN moved their mean barriers by up to 0.7 eV, and the standard errors leave that out.", "A stack has a gap if r²SCAN gives it over 0.3 eV at its one k-point. The others are averaged in, and the mean is unsound if they are the majority.", "By our own rule, a cell is partly crystallised if its cations' strongest Bragg peak is over half a perfect crystal's. Glassy ones have 0.15 to 0.4 of it, and some lie between.", "The hybrid's gaps of these glasses can miss those of real films by about 2 eV either way. Silica's is 9.9 eV against a measured 8.9 (Afanas'ev and Stesmans, 2000)."], "against_photoemission": "This very pair wasn't compared. In the check's MgO on Si, the insulator's conduction edge over the channel's valence edge is 0.80 eV below one group's measured value, and the barrier for holes is 0.31 eV above what follows from that group's gap of the insulator. Nitrogen moves the valence edge, and this design may miss by another amount.", "this_stack": {"electron_barrier_ev": 1.051, "hole_barrier_ev": 1.651, "r2scan_gap_at_one_k_point_ev": 0.368}, "mean_of_all_stacks": {"electron_barrier_ev": 0.658, "hole_barrier_ev": 2.044, "percent_with_a_gap": 90.0}, "partly_crystallised": false, "strongest_bragg_peak_of_the_cations": 0.186, "mean_atom_of_the_channel_faces": {"bonds_to_insulator_anions": 1.875, "bonds_to_insulator_cations": 0.125, "bonds_along_the_face": 0.125, "share_with_under_four_bonds": 0.0}, "largest_force_left_ev_angstrom": 0.087, "quench_ps": 13.8, "structure_from_learned_potential": {"lattice_angstrom": [[10.88, 0.0, 0.0], [0.0, 10.88, 0.0], [0.0, 0.0, 32.67]], "sites_fractional": [["Si", 0.966, 0.9804, 0.4142], ["Si", 0.2937, 0.2518, 0.4155], ["Si", 0.033, 0.494, 0.417], ["Si", 0.2134, 0.7354, 0.4179], ["Si", 0.5473, 0.0463, 0.4232], ["Si", 0.7008, 0.2212, 0.4193], ["Si", 0.4655, 0.4881, 0.4198], ["Si", 0.7727, 0.7618, 0.4207], ["Si", 0.1424, 0.3643, 0.3727], ["Si", 0.3961, 0.1167, 0.3729], ["Si", 0.1139, 0.8746, 0.3736], ["Si", 0.3638, 0.6295, 0.3759], ["Si", 0.6177, 0.3807, 0.3774], ["Si", 0.8591, 0.129, 0.376], ["Si", 0.6282, 0.8786, 0.3801], ["Si", 0.8795, 0.614, 0.3785], ["Si", 0.9986, 0.2484, 0.3347], ["Si", 0.2514, 0.9988, 0.3345], ["Si", 0.9937, 0.7446, 0.3332], ["Si", 0.2523, 0.5006, 0.3318], ["Si", 0.5038, 0.2539, 0.3323], ["Si", 0.7458, 0.9979, 0.3334], ["Si", 0.5001, 0.7528, 0.3363], ["Si", 0.7495, 0.4989, 0.3351], ["Si", 0.125, 0.125, 0.2914], ["Si", 0.375, 0.375, 0.2914], ["Si", 0.125, 0.625, 0.2914], ["Si", 0.375, 0.875, 0.2914], ["Si", 0.625, 0.125, 0.2914], ["Si", 0.875, 0.375, 0.2914], ["Si", 0.625, 0.625, 0.2914], ["Si", 0.875, 0.875, 0.2914], ["Si", 0.0, 0.0, 0.2498], ["Si", 0.25, 0.25, 0.2498], ["Si", 0.0, 0.5, 0.2498], ["Si", 0.25, 0.75, 0.2498], ["Si", 0.5, 0.0, 0.2498], ["Si", 0.75, 0.25, 0.2498], ["Si", 0.5, 0.5, 0.2498], ["Si", 0.75, 0.75, 0.2498], ["Si", 0.125, 0.375, 0.2081], ["Si", 0.375, 0.125, 0.2081], ["Si", 0.125, 0.875, 0.2081], ["Si", 0.375, 0.625, 0.2081], ["Si", 0.625, 0.375, 0.2081], ["Si", 0.875, 0.125, 0.2081], ["Si", 0.625, 0.875, 0.2081], ["Si", 0.875, 0.625, 0.2081], ["Si", 0.0, 0.25, 0.1665], ["Si", 0.25, 0.0, 0.1665], ["Si", 0.0, 0.75, 0.1665], ["Si", 0.25, 0.5, 0.1665], ["Si", 0.5, 0.25, 0.1665], ["Si", 0.75, 0.0, 0.1665], ["Si", 0.5, 0.75, 0.1665], ["Si", 0.75, 0.5, 0.1665], ["Si", 0.125, 0.125, 0.1249], ["Si", 0.375, 0.375, 0.1249], ["Si", 0.125, 0.625, 0.1249], ["Si", 0.375, 0.875, 0.1249], ["Si", 0.625, 0.125, 0.1249], ["Si", 0.875, 0.375, 0.1249], ["Si", 0.625, 0.625, 0.1249], ["Si", 0.875, 0.875, 0.1249], ["Si", 0.9956, 0.0071, 0.0791], ["Si", 0.2446, 0.252, 0.0812], ["Si", 0.9999, 0.5069, 0.0804], ["Si", 0.2474, 0.753, 0.0814], ["Si", 0.5049, 0.9927, 0.0811], ["Si", 0.7519, 0.2457, 0.0855], ["Si", 0.4965, 0.5067, 0.0868], ["Si", 0.7496, 0.7516, 0.0848], ["Si", 0.1198, 0.3811, 0.0353], ["Si", 0.3729, 0.118, 0.0423], ["Si", 0.121, 0.8756, 0.0376], ["Si", 0.3875, 0.6325, 0.0422], ["Si", 0.6276, 0.3806, 0.0515], ["Si", 0.8625, 0.1398, 0.0352], ["Si", 0.6331, 0.8614, 0.0378], ["Si", 0.8735, 0.642, 0.0408], ["Si", 0.9396, 0.3126, 0.9922], ["Si", 0.2518, 0.9981, 0.9974], ["Si", 0.9674, 0.7872, 0.992], ["Si", 0.2858, 0.4902, 0.002], ["Si", 0.4913, 0.27, 0.0117], ["Si", 0.7612, 0.9805, 0.9949], ["Si", 0.5488, 0.6969, 0.9943], ["Si", 0.7467, 0.5009, 0.0076], ["Mg", 0.9332, 0.8429, 0.5869], ["O", 0.063, 0.9617, 0.6087], ["Mg", 0.2991, 0.4787, 0.9008], ["Mg", 0.9635, 0.9393, 0.8477], ["O", 0.7261, 0.4778, 0.832], ["Mg", 0.0704, 0.4681, 0.8421], ["O", 0.0283, 0.2955, 0.7492], ["Mg", 0.6822, 0.1655, 0.6844], ["O", 0.473, 0.4059, 0.9001], ["Mg", 0.634, 0.1628, 0.9264], ["O", 0.2783, 0.3648, 0.7723], ["Mg", 0.7659, 0.8814, 0.9125], ["Mg", 0.1476, 0.8177, 0.6298], ["Mg", 0.4424, 0.6236, 0.631], ["O", 0.9799, 0.297, 0.8444], ["N", 0.293, 0.0742, 0.7509], ["O", 0.1986, 0.3845, 0.5293], ["Mg", 0.8627, 0.3993, 0.7998], ["O", 0.9426, 0.4585, 0.5397], ["O", 0.9914, 0.5075, 0.696], ["O", 0.3821, 0.0428, 0.6553], ["O", 0.798, 0.4841, 0.621], ["Mg", 0.3883, 0.46, 0.8142], ["O", 0.004, 0.8768, 0.5289], ["Mg", 0.9569, 0.1672, 0.7811], ["O", 0.5153, 0.495, 0.7677], ["Mg", 0.9045, 0.3486, 0.7095], ["N", 0.4531, 0.2723, 0.5333], ["O", 0.2357, 0.5663, 0.7145], ["O", 0.0053, 0.0698, 0.8866], ["O", 0.7874, 0.9729, 0.8603], ["Mg", 0.1249, 0.1879, 0.8649], ["Mg", 0.3161, 0.3101, 0.4924], ["Mg", 0.4126, 0.1444, 0.7064], ["O", 0.7703, 0.967, 0.5218], ["Mg", 0.9684, 0.5368, 0.6354], ["O", 0.164, 0.09, 0.9707], ["Mg", 0.6114, 0.6003, 0.8088], ["N", 0.3856, 0.3652, 0.4364], ["O", 0.0989, 0.1077, 0.6839], ["O", 0.4894, 0.2968, 0.8241], ["N", 0.0048, 0.404, 0.4568], ["Mg", 0.0706, 0.6915, 0.8955], ["O", 0.7498, 0.7036, 0.8984], ["Mg", 0.664, 0.822, 0.5914], ["Mg", 0.3066, 0.324, 0.5718], ["Mg", 0.9596, 0.097, 0.6399], ["Mg", 0.8841, 0.5868, 0.7383], ["N", 0.3152, 0.2999, 0.6846], ["Mg", 0.2341, 0.1533, 0.6468], ["Mg", 0.7402, 0.0543, 0.5768], ["O", 0.1198, 0.6171, 0.4317], ["Mg", 0.39, 0.243, 0.8812], ["Mg", 0.7821, 0.2971, 0.623], ["N", 0.2589, 0.8058, 0.7897], ["Mg", 0.2337, 0.4398, 0.6525], ["O", 0.1878, 0.2013, 0.592], ["O", 0.5856, 0.735, 0.6357], ["N", 0.8867, 0.9117, 0.9706], ["O", 0.4923, 0.7445, 0.95], ["O", 0.2118, 0.6458, 0.524], ["O", 0.7137, 0.952, 0.7227], ["O", 0.5039, 0.5561, 0.4636], ["N", 0.4981, 0.0153, 0.4705], ["O", 0.5429, 0.9826, 0.8012], ["O", 0.2422, 0.5197, 0.846], ["O", 0.88, 0.8659, 0.4333], ["O", 0.1974, 0.822, 0.6896], ["Mg", 0.6624, 0.071, 0.7664], ["N", 0.6019, 0.2415, 0.6302], ["Mg", 0.8469, 0.806, 0.508], ["Mg", 0.1576, 0.9733, 0.7179], ["Mg", 0.1452, 0.0483, 0.5639], ["O", 0.7995, 0.9132, 0.6228], ["N", 0.8464, 0.4274, 0.9742], ["Mg", 0.6855, 0.591, 0.6519], ["Mg", 0.5763, 0.3515, 0.4933], ["N", 0.7432, 0.6827, 0.705], ["Mg", 0.5448, 0.377, 0.5748], ["O", 0.4456, 0.8204, 0.7144], ["Mg", 0.6109, 0.8134, 0.6931], ["Mg", 0.1825, 0.2258, 0.7263], ["O", 0.0311, 0.0178, 0.7982], ["Mg", 0.3685, 0.6789, 0.4902], ["Mg", 0.9028, 0.3542, 0.9018], ["O", 0.7258, 0.2795, 0.4658], ["O", 0.2893, 0.1128, 0.8418], ["O", 0.2797, 0.9658, 0.5321], ["Mg", 0.118, 0.4603, 0.7534], ["Mg", 0.0928, 0.5079, 0.5054], ["Mg", 0.1761, 0.2605, 0.9552], ["O", 0.9931, 0.7209, 0.6397], ["Mg", 0.4005, 0.8496, 0.5653], ["Mg", 0.3084, 0.6991, 0.8413], ["O", 0.7891, 0.7196, 0.5584], ["Mg", 0.5371, 0.4289, 0.9533], ["O", 0.0047, 0.0539, 0.4545], ["Mg", 0.0833, 0.6744, 0.6958], ["O", 0.3853, 0.3731, 0.9913], ["Mg", 0.053, 0.3207, 0.5641], ["Mg", 0.2995, 0.7271, 0.7331], ["O", 0.5731, 0.1945, 0.7327], ["Mg", 0.4733, 0.3597, 0.6528], ["O", 0.9695, 0.7651, 0.7358], ["O", 0.0016, 0.702, 0.9526], ["Mg", 0.8507, 0.6396, 0.8434], ["Mg", 0.657, 0.8772, 0.8336], ["Mg", 0.3069, 0.9924, 0.467], ["Mg", 0.8292, 0.1511, 0.8549], ["Mg", 0.3547, 0.2069, 0.7924], ["Mg", 0.7941, 0.8099, 0.7514], ["Mg", 0.0023, 0.0585, 0.9447], ["O", 0.4802, 0.1049, 0.9038], ["Mg", 0.4527, 0.0908, 0.5271], ["Mg", 0.877, 0.3437, 0.4979], ["O", 0.2271, 0.3035, 0.9015], ["N", 0.5524, 0.9771, 0.5698], ["O", 0.9912, 0.7658, 0.8475], ["Mg", 0.4526, 0.0114, 0.8535], ["Mg", 0.6238, 0.3271, 0.774], ["Mg", 0.2455, 0.5797, 0.5793], ["O", 0.6714, 0.0019, 0.9534], ["Mg", 0.9271, 0.042, 0.5087], ["Mg", 0.0629, 0.7315, 0.7915], ["Mg", 0.3741, 0.4439, 0.7263], ["O", 0.5292, 0.5128, 0.679], ["Mg", 0.5021, 0.0935, 0.6142], ["O", 0.768, 0.4258, 0.7449], ["O", 0.9612, 0.5288, 0.8894], ["O", 0.7319, 0.7244, 0.4678], ["Mg", 0.3072, 0.7401, 0.9478], ["N", 0.6367, 0.5742, 0.9782], ["O", 0.7795, 0.196, 0.7952], ["N", 0.989, 0.547, 0.7919], ["O", 0.2713, 0.5535, 0.957], ["N", 0.3883, 0.4603, 0.6058], ["O", 0.1148, 0.4726, 0.6103], ["O", 0.656, 0.4687, 0.5339], ["O", 0.5766, 0.2584, 0.9713], ["O", 0.7282, 0.7391, 0.8029], ["O", 0.8697, 0.1727, 0.5922], ["Mg", 0.5642, 0.6975, 0.8939], ["N", 0.3124, 0.7504, 0.6115], ["Mg", 0.4119, 0.9206, 0.764], ["O", 0.9933, 0.203, 0.5193], ["O", 0.5039, 0.7511, 0.5238], ["Mg", 0.6338, 0.54, 0.7258], ["Mg", 0.0729, 0.2216, 0.466], ["Mg", 0.6007, 0.9083, 0.5089], ["O", 0.5432, 0.8726, 0.8809], ["Mg", 0.6169, 0.3701, 0.8632], ["O", 0.992, 0.2522, 0.9487], ["Mg", 0.1657, 0.8177, 0.5122], ["Mg", 0.8024, 0.5378, 0.5627], ["Mg", 0.4907, 0.9428, 0.9346], ["O", 0.8466, 0.2209, 0.6747], ["N", 0.2454, 0.1707, 0.4563], ["Mg", 0.2069, 0.9896, 0.8024], ["Mg", 0.859, 0.8055, 0.6705], ["Mg", 0.3633, 0.8629, 0.6614], ["O", 0.4775, 0.6226, 0.8461], ["O", 0.742, 0.2634, 0.8923], ["Mg", 0.6206, 0.6269, 0.5044], ["N", 0.2669, 0.8102, 0.4583], ["O", 0.2415, 0.7346, 0.8951], ["Mg", 0.8546, 0.5975, 0.9343], ["O", 0.3362, 0.9134, 0.9679]]}, "structure_after_r2scan": {"lattice_angstrom": [[10.88, 0.0, 0.0], [0.0, 10.88, 0.0], [0.0, 0.0, 32.67]], "sites_fractional": [["Si", 0.9732, 0.9801, 0.4125], ["Si", 0.2927, 0.2508, 0.4156], ["Si", 0.0365, 0.4975, 0.4186], ["Si", 0.2185, 0.7367, 0.4173], ["Si", 0.55, 0.0506, 0.4235], ["Si", 0.7004, 0.2229, 0.4186], ["Si", 0.4671, 0.4866, 0.4191], ["Si", 0.7764, 0.7637, 0.4209], ["Si", 0.1402, 0.3636, 0.3717], ["Si", 0.3971, 0.1139, 0.3715], ["Si", 0.1188, 0.8744, 0.3729], ["Si", 0.3675, 0.6308, 0.3763], ["Si", 0.6178, 0.3803, 0.3771], ["Si", 0.8606, 0.1302, 0.3768], ["Si", 0.6267, 0.8788, 0.3795], ["Si", 0.88, 0.6146, 0.3775], ["Si", 0.9973, 0.2474, 0.3344], ["Si", 0.2514, 0.9992, 0.3338], ["Si", 0.9957, 0.7457, 0.3332], ["Si", 0.2535, 0.5016, 0.3326], ["Si", 0.5035, 0.2549, 0.3321], ["Si", 0.747, 0.999, 0.3337], ["Si", 0.5007, 0.7525, 0.3358], ["Si", 0.7493, 0.4982, 0.3349], ["Si", 0.125, 0.125, 0.2914], ["Si", 0.375, 0.375, 0.2914], ["Si", 0.125, 0.625, 0.2914], ["Si", 0.375, 0.875, 0.2914], ["Si", 0.625, 0.125, 0.2914], ["Si", 0.875, 0.375, 0.2914], ["Si", 0.625, 0.625, 0.2914], ["Si", 0.875, 0.875, 0.2914], ["Si", 0.0, 0.0, 0.2498], ["Si", 0.25, 0.25, 0.2498], ["Si", 0.0, 0.5, 0.2498], ["Si", 0.25, 0.75, 0.2498], ["Si", 0.5, 0.0, 0.2498], ["Si", 0.75, 0.25, 0.2498], ["Si", 0.5, 0.5, 0.2498], ["Si", 0.75, 0.75, 0.2498], ["Si", 0.125, 0.375, 0.2081], ["Si", 0.375, 0.125, 0.2081], ["Si", 0.125, 0.875, 0.2081], ["Si", 0.375, 0.625, 0.2081], ["Si", 0.625, 0.375, 0.2081], ["Si", 0.875, 0.125, 0.2081], ["Si", 0.625, 0.875, 0.2081], ["Si", 0.875, 0.625, 0.2081], ["Si", 0.0, 0.25, 0.1665], ["Si", 0.25, 0.0, 0.1665], ["Si", 0.0, 0.75, 0.1665], ["Si", 0.25, 0.5, 0.1665], ["Si", 0.5, 0.25, 0.1665], ["Si", 0.75, 0.0, 0.1665], ["Si", 0.5, 0.75, 0.1665], ["Si", 0.75, 0.5, 0.1665], ["Si", 0.125, 0.125, 0.1249], ["Si", 0.375, 0.375, 0.1249], ["Si", 0.125, 0.625, 0.1249], ["Si", 0.375, 0.875, 0.1249], ["Si", 0.625, 0.125, 0.1249], ["Si", 0.875, 0.375, 0.1249], ["Si", 0.625, 0.625, 0.1249], ["Si", 0.875, 0.875, 0.1249], ["Si", 0.9954, 0.0066, 0.0794], ["Si", 0.2446, 0.2509, 0.0813], ["Si", 0.0001, 0.5064, 0.0811], ["Si", 0.2475, 0.7527, 0.0818], ["Si", 0.5045, 0.9921, 0.0816], ["Si", 0.7519, 0.2451, 0.0858], ["Si", 0.4962, 0.5063, 0.0871], ["Si", 0.75, 0.7509, 0.0851], ["Si", 0.1175, 0.3785, 0.0359], ["Si", 0.3726, 0.116, 0.0427], ["Si", 0.1206, 0.874, 0.0382], ["Si", 0.3844, 0.6304, 0.0423], ["Si", 0.6263, 0.379, 0.0524], ["Si", 0.8605, 0.1372, 0.0353], ["Si", 0.63, 0.8594, 0.0385], ["Si", 0.8741, 0.64, 0.0415], ["Si", 0.9382, 0.3102, 0.9932], ["Si", 0.2516, 0.9964, 0.9978], ["Si", 0.9703, 0.7826, 0.9931], ["Si", 0.2834, 0.4854, 0.0027], ["Si", 0.4905, 0.2681, 0.0126], ["Si", 0.7615, 0.9749, 0.996], ["Si", 0.5454, 0.6948, 0.9954], ["Si", 0.7444, 0.4999, 0.0089], ["Mg", 0.9413, 0.8394, 0.59], ["O", 0.0717, 0.9562, 0.6107], ["Mg", 0.3017, 0.4738, 0.9009], ["Mg", 0.9714, 0.9345, 0.8521], ["O", 0.7306, 0.4679, 0.8337], ["Mg", 0.0781, 0.458, 0.8436], ["O", 0.0396, 0.2912, 0.7503], ["Mg", 0.6894, 0.1832, 0.6832], ["O", 0.4739, 0.3992, 0.901], ["Mg", 0.6361, 0.1588, 0.9285], ["O", 0.2867, 0.3577, 0.7732], ["Mg", 0.7619, 0.8751, 0.913], ["Mg", 0.1568, 0.8134, 0.6322], ["Mg", 0.4561, 0.6256, 0.6321], ["O", 0.9818, 0.2887, 0.8438], ["N", 0.3032, 0.0703, 0.7517], ["O", 0.1847, 0.3533, 0.5272], ["Mg", 0.868, 0.3982, 0.8016], ["O", 0.941, 0.4451, 0.5427], ["O", 0.0028, 0.5051, 0.698], ["O", 0.3949, 0.0449, 0.6557], ["O", 0.8089, 0.4874, 0.6228], ["Mg", 0.3966, 0.4531, 0.8151], ["O", 0.0095, 0.8667, 0.5299], ["Mg", 0.9689, 0.1747, 0.7869], ["O", 0.525, 0.4862, 0.7685], ["Mg", 0.9176, 0.344, 0.7107], ["N", 0.4547, 0.2813, 0.5321], ["O", 0.2462, 0.5632, 0.7159], ["O", 0.0025, 0.0665, 0.8912], ["O", 0.7935, 0.9638, 0.8607], ["Mg", 0.1248, 0.1693, 0.8634], ["Mg", 0.3171, 0.3045, 0.4917], ["Mg", 0.4229, 0.1428, 0.7075], ["O", 0.7785, 0.9622, 0.5215], ["Mg", 0.9764, 0.5442, 0.638], ["O", 0.1639, 0.0888, 0.9715], ["Mg", 0.6192, 0.5911, 0.8101], ["N", 0.379, 0.3681, 0.4341], ["O", 0.1121, 0.1086, 0.6843], ["O", 0.4977, 0.2886, 0.8248], ["N", 0.0052, 0.4111, 0.4584], ["Mg", 0.0777, 0.6843, 0.8968], ["O", 0.7558, 0.6949, 0.9004], ["Mg", 0.6732, 0.8294, 0.594], ["Mg", 0.2999, 0.3292, 0.5719], ["Mg", 0.9752, 0.1004, 0.6408], ["Mg", 0.8943, 0.5799, 0.7402], ["N", 0.3265, 0.3006, 0.6853], ["Mg", 0.247, 0.16, 0.6481], ["Mg", 0.7615, 0.0575, 0.5763], ["O", 0.1227, 0.6201, 0.4287], ["Mg", 0.3894, 0.235, 0.8828], ["Mg", 0.7956, 0.303, 0.6221], ["N", 0.267, 0.8014, 0.7911], ["Mg", 0.2423, 0.4518, 0.6569], ["O", 0.1888, 0.1962, 0.5934], ["O", 0.599, 0.7389, 0.6384], ["N", 0.8864, 0.9049, 0.9726], ["O", 0.4922, 0.7423, 0.9507], ["O", 0.2183, 0.6335, 0.5249], ["O", 0.7353, 0.9361, 0.7235], ["O", 0.5105, 0.5456, 0.4642], ["N", 0.5029, 0.0178, 0.4708], ["O", 0.554, 0.9767, 0.8014], ["O", 0.2492, 0.5141, 0.8455], ["O", 0.8829, 0.8679, 0.4305], ["O", 0.2084, 0.8194, 0.6909], ["Mg", 0.6768, 0.0604, 0.7651], ["N", 0.6128, 0.2479, 0.6282], ["Mg", 0.8511, 0.7983, 0.5114], ["Mg", 0.1728, 0.9738, 0.7169], ["Mg", 0.1665, 0.0343, 0.5686], ["O", 0.8092, 0.9244, 0.6225], ["N", 0.8445, 0.4252, 0.9761], ["Mg", 0.6988, 0.5935, 0.654], ["Mg", 0.5745, 0.3659, 0.4922], ["N", 0.754, 0.6745, 0.7083], ["Mg", 0.5471, 0.3811, 0.5744], ["O", 0.4542, 0.8193, 0.7161], ["Mg", 0.6199, 0.8034, 0.6977], ["Mg", 0.1942, 0.2248, 0.7281], ["O", 0.0489, 0.035, 0.809], ["Mg", 0.3726, 0.6732, 0.4903], ["Mg", 0.9064, 0.3454, 0.9015], ["O", 0.7193, 0.2859, 0.4646], ["O", 0.3008, 0.1051, 0.8429], ["O", 0.2838, 0.9555, 0.5323], ["Mg", 0.1265, 0.457, 0.7553], ["Mg", 0.0924, 0.4957, 0.5115], ["Mg", 0.1731, 0.2578, 0.9541], ["O", 0.9935, 0.729, 0.644], ["Mg", 0.4104, 0.8529, 0.5647], ["Mg", 0.317, 0.6938, 0.8422], ["O", 0.7958, 0.7192, 0.562], ["Mg", 0.5358, 0.4272, 0.9543], ["O", 0.0216, 0.0452, 0.4531], ["Mg", 0.0876, 0.6772, 0.6984], ["O", 0.3852, 0.3706, 0.9923], ["Mg", 0.032, 0.2848, 0.5614], ["Mg", 0.3082, 0.7245, 0.7344], ["O", 0.5857, 0.1869, 0.7324], ["Mg", 0.4799, 0.3627, 0.6518], ["O", 0.9825, 0.7623, 0.7408], ["O", 0.0084, 0.6996, 0.9534], ["Mg", 0.8582, 0.6346, 0.8457], ["Mg", 0.6642, 0.8693, 0.834], ["Mg", 0.3106, 0.9879, 0.4694], ["Mg", 0.8308, 0.1413, 0.8561], ["Mg", 0.3623, 0.2011, 0.794], ["Mg", 0.8069, 0.7976, 0.755], ["Mg", 0.999, 0.0558, 0.9486], ["O", 0.4837, 0.0997, 0.9053], ["Mg", 0.476, 0.102, 0.5268], ["Mg", 0.8694, 0.3461, 0.4965], ["O", 0.2249, 0.2975, 0.9001], ["N", 0.5628, 0.9807, 0.5692], ["O", 0.9989, 0.7612, 0.8495], ["Mg", 0.4652, 0.0084, 0.8544], ["Mg", 0.6354, 0.3146, 0.7764], ["Mg", 0.2589, 0.594, 0.583], ["O", 0.673, 0.9973, 0.9545], ["Mg", 0.936, 0.0282, 0.505], ["Mg", 0.0732, 0.7222, 0.7946], ["Mg", 0.3842, 0.439, 0.7281], ["O", 0.5415, 0.5121, 0.6789], ["Mg", 0.5161, 0.0947, 0.6147], ["O", 0.7785, 0.4153, 0.7461], ["O", 0.9687, 0.5206, 0.8908], ["O", 0.7393, 0.7246, 0.4681], ["Mg", 0.3071, 0.7349, 0.9496], ["N", 0.6328, 0.5722, 0.98], ["O", 0.7853, 0.1863, 0.7958], ["N", 0.9955, 0.5408, 0.7941], ["O", 0.2703, 0.5465, 0.9572], ["N", 0.395, 0.4641, 0.6056], ["O", 0.1319, 0.5052, 0.6151], ["O", 0.6621, 0.4724, 0.5341], ["O", 0.5758, 0.2564, 0.9722], ["O", 0.7362, 0.7292, 0.8055], ["O", 0.8936, 0.1821, 0.5922], ["Mg", 0.5695, 0.6918, 0.8953], ["N", 0.3264, 0.7567, 0.6121], ["Mg", 0.4199, 0.9176, 0.7655], ["O", 0.9664, 0.1982, 0.5131], ["O", 0.5084, 0.7518, 0.5223], ["Mg", 0.6457, 0.528, 0.7266], ["Mg", 0.0739, 0.2225, 0.4669], ["Mg", 0.6075, 0.9077, 0.5088], ["O", 0.5552, 0.8684, 0.8825], ["Mg", 0.62, 0.362, 0.8649], ["O", 0.9904, 0.2518, 0.9496], ["Mg", 0.1702, 0.8079, 0.5126], ["Mg", 0.8074, 0.5373, 0.5646], ["Mg", 0.4921, 0.9373, 0.9359], ["O", 0.8574, 0.223, 0.6738], ["N", 0.2476, 0.1662, 0.4553], ["Mg", 0.2167, 0.9838, 0.8038], ["Mg", 0.8596, 0.821, 0.6743], ["Mg", 0.377, 0.8648, 0.6623], ["O", 0.4854, 0.6169, 0.8471], ["O", 0.7447, 0.255, 0.8934], ["Mg", 0.625, 0.6273, 0.5042], ["N", 0.2719, 0.805, 0.459], ["O", 0.249, 0.7249, 0.896], ["Mg", 0.8637, 0.5911, 0.9359], ["O", 0.334, 0.9108, 0.9679]]}, "definitions": "The barrier for holes is the channel's valence edge less the insulator's, and that for electrons is the insulator's conduction edge less the channel's. By our own rule, the glass's valence edge passes over one filled level for every 20 anions, which in oxides usually puts it 0.2 to 0.7 eV under the highest, and with nitrogen can put it further. Its conduction edge passes over up to as many empty levels that are spread over fewer than ten atoms.", "run_times": ["r²SCAN and HSE06 on the channel's crystal in our DFT code (8 atoms): 26 s on 16 vCPUs (Intel Xeon).", "melt, quench and vibrations of the glass with PET-MAD, 6 runs (136 atoms): 2,658 to 3,147 s each on 4 vCPUs (AMD EPYC).", "r²SCAN relaxation of the glass in our DFT code, 6 runs (136 atoms): 67 to 724 s each on 16 vCPUs (AMD EPYC, Intel Xeon).", "levels of the glass in our DFT code, once with HSE06 and twice with dielectric-dependent PBE0, 6 runs (136 atoms): 313 to 885 s each on 16 vCPUs (AMD EPYC, Intel Xeon).", "melt and quench of the insulator on the channel with PET-MAD, 10 runs (255 atoms): 695 to 2,372 s each on 16 vCPUs (AMD EPYC, Intel Xeon).", "r²SCAN relaxation of the stack in our DFT code, 10 runs (255 atoms): 102 to 274 s each on 16 vCPUs (AMD EPYC, Intel Xeon)."]}